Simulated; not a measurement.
{"formula": "Sr2In2O5", "space_group": "Ima2", "property": "surface energy and band edges", "of": {"face": "(1 1 0)", "terminations": ["half a plane of In, with O at 0.34 Å beneath it as cut", "half a plane of In, with O at 0.34 Å beneath it as cut"]}, "method": {"name": "r²SCAN on a slab, with HSE06 for the band edges that are marked so", "program": "dft", "known_error": "In our tests on ten faces, ionisation energies were on average 0.4 eV off in HSE06 and 0.8 in r²SCAN, and up to 1.1 and 1.7 too low (MgO), and seven faces' affinities 0.3 and 0.4 eV off on average, and up to 0.9 and 1.2; the surface energy is untested."}, "notes": ["The band edges are the crystal's own, and leave out the face's states in the gap, which either side may hold.", "The cut leaves half of one plane on each side, and a face that ends in a whole plane can have very different values.", "The cut breaks 16.1 Sr–O (2.48 to 2.81 Å) and 6.1 In–O (2.11 to 2.26 Å) bonds per nm², for the two new faces together.", "The slab's two sides end in the same planes, but their atoms may lie differently, so its energy and stress are their means, and any pair of numbers has one for each.", "The slab is bare and stoichiometric. A learned potential (PET-OMat) chose its cut and starting positions, from which r²SCAN relaxed it, with its middle held. A reconstruction may have been missed.", "The remaining notes are on the crystal's structure and ground state.", "The gap of an oxide of Zn, Cd, In or tetravalent Sn in r²SCAN is often half the real one."], "values": {"mean_surface_energy_J_per_m2": 1.21, "ionisation_energy_eV": [3.89, 3.88], "electron_affinity_eV": [2.42, 2.41], "ionisation_energy_hse06_eV": [4.34, 4.32], "electron_affinity_hse06_eV": [2.04, 2.01], "empty_surface_states_below_conduction_bottom_eV": 0.34, "mean_tensile_surface_stress_averaged_over_directions_N_per_m": 0.0, "outer_atoms_move_out_from_slab_middle_A": [{"In": -0.5}, {"In": -0.47}]}, "structure": {"cell": {"a": 15.86, "b": 6.066, "c": 5.836}, "sites": [["Sr", "8c", 0.107, 0.0251, 0], ["In", "4a", 0, 0, 0.4864], ["In", "4b", 0.25, 0.5634, 0.028], ["O", "4b", 0.25, 0.6177, 0.3858], ["O", "8c", 0.0162, 0.7441, 0.2403], ["O", "8c", 0.1385, 0.0781, 0.4435]], "relaxed_in": "r²SCAN", "starting_structure": "a measured one from the Crystallography Open Database", "slab": {"atoms": 108, "thickness_A": 17.0, "surface_cell": {"a": 8.98, "b": 11.67, "gamma": 109.0}}}, "ground_state": {"method": "r²SCAN", "program": "dft", "energy_above_hull_meV_per_atom": 47, "magnetic_order": "none"}, "run_times": {"this_property": ["The learned potential PET-OMat, screening and relaxations of candidate slabs, 4 runs (at most 128 atoms): from 1.8 min (1 face) to 5.6 min (12 faces) on 16 vCPUs, summing to 12 min.", "r²SCAN relaxation in a fixed cell, 6 runs (cell with vacuum): from 4.7 min (72 atoms, 6 k-points, 7 steps) to 26 min (108 atoms, 6 k-points, 7 steps) on 16 vCPUs (AMD EPYC), summing to 80 min.", "r²SCAN single point, 21 runs: from 28 s (36 atoms, 30 k-points) to 9.8 min (108 atoms, 8 k-points, cell with vacuum) on 16 vCPUs, summing to 54 min.", "r²SCAN single point, 3 runs (18 atoms): from 10 s (4×4×4 k-mesh) to 23 s (60 k-points) on 4 vCPUs (AMD EPYC), summing to 45 s.", "r²SCAN single point (108 atoms, 35 k-points, cell with vacuum): 10 min on 32 vCPUs (AMD EPYC).", "r²SCAN single point with band energies, 3 runs (108 atoms, cell with vacuum): from 18 min (8 k-points, bands at 18 k-points) to 23 min (12 k-points, bands at 17 k-points) on 16 vCPUs (AMD EPYC), summing to 61 min.", "r²SCAN single point with band energies, 2 runs (18 atoms, bands at 1 k-point): 10 s (32 k-points) and 13 s (64 k-points) on 4 vCPUs (AMD EPYC).", "HSE06 single point, 3 runs: from 1.9 min (18 atoms, 64 k-points) to 23 min (72 atoms, 3 k-points, cell with vacuum) on 16 vCPUs, summing to 45 min.", "HSE06 single point (72 atoms, 4 k-points, cell with vacuum): 32 min on 32 vCPUs (AMD EPYC).", "Together these used 90 vCPU-hours.", "These runs were for 6 cuts of its faces together."]}}